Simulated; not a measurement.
{"formula": "K5SnBi3", "space_group": "P2_1/c", "property": "spin–orbit splittings at the band edges", "method": {"name": "r²SCAN with spin–orbit coupling", "program": "dft", "known_error": "In our tests on 11 semiconductors with no atom heavier than tellurium, r²SCAN's split-off energies were typically 5% under the measured ones (in Carrier and Wei, arXiv:cond-mat/0403409), while its gaps are usually too narrow, and its spin splittings have had only one test against measurement (Sakano et al., arXiv:1205.3005)."}, "notes": ["The bands, and so the gap, were made self-consistent with spin–orbit coupling, with no atom moved.", "The remaining notes are on the crystal's structure and ground state.", "Without spin–orbit coupling, the gap in r²SCAN+rVV10 of a compound of Pb, Bi or Po can be far wider than the real one, as it is in PbTe and Bi₂Te₃.", "With spin–orbit coupling a gap in r²SCAN+rVV10 is usually too narrow, so it needn't be nearer the real one than the gap without."], "structure": {"cell": {"a": 10.039, "b": 8.74, "c": 19.103, "beta": 121.48}, "sites": [["K", "4e", 0.0017, 0.1823, 0.4223], ["K", "4e", 0.0594, 0.5015, 0.7565], ["K", "4e", 0.2966, 0.4995, 0.5886], ["K", "4e", 0.3158, 0.1645, 0.7396], ["K", "4e", 0.4103, 0.5163, 0.077], ["Sn", "4e", 0.3377, 0.6465, 0.4114], ["Bi", "4e", 0.0731, 0.7358, 0.9192], ["Bi", "4e", 0.3487, 0.7393, 0.2679], ["Bi", "4e", 0.3525, 0.1942, 0.9333]], "relaxed_in": "r²SCAN+rVV10", "starting_structure": "a measured one from the Crystallography Open Database"}, "values": {"r²SCAN_gap_without_the_coupling_eV": 0.36, "r²SCAN_gap_with_the_coupling_eV": 0.0}, "ground_state": {"method": "r²SCAN+rVV10", "program": "dft", "energy_above_hull_meV_per_atom": 7, "magnetic_order": "none"}, "notes_on_the_results": {"notes": ["With the coupling any gap is under 0.05 eV in this functional, so there are no band edges to tell of."]}, "run_times": {"this_property": ["r²SCAN single point (36 atoms, 8 k-points): 33 s on 4 vCPUs (AMD EPYC).", "r²SCAN single point (36 atoms, 36 k-points): 23 s on 16 vCPUs (AMD EPYC).", "r²SCAN single point with band energies, 4 runs (36 atoms, 18 k-points): from 20 s (bands at 6 k-points) to 62 s (bands at 66 k-points) on 16 vCPUs (AMD EPYC), summing to 2.1 min.", "r²SCAN+SOC single point with band energies (36 atoms, 18 k-points, with a search for the band edges over many further k-points): 96 s on 16 vCPUs (AMD EPYC).", "Together these used 68 vCPU-minutes."]}}